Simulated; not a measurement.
{"series": "Capture at the levels of Ir_i in β-Si₃N₄", "what_changes": "the charge", "about": "These values are gathered from the members' own records, and the series may have further members that aren't given here. A pair of members is compared in the methods that have both. The methods disagree on it if two put it in opposite orders, each by more than any stated margin, and it's otherwise too close to tell if one is within that margin. Signs are counted likewise. A percentage is null where the mean size is within the margin. Agreement between methods doesn't show that they're right.", "quantities": [{"quantity": "the level above the valence band, in eV", "methods_and_checks": ["DFT, in supercells of 120 to 224 sites, with the screened hybrid HSE06, r²SCAN with 1/ε∞ of exact exchange (DD-r²SCAN), the middle-range hybrid HISS and plain r²SCAN. Each has its own band edges and its own curves, along the line between the two charges' minima. A small v is a vacancy. HSE06's levels passed their lab check, missing 55 measured ones, mostly in Si, Ge and GaN, by 0.13 eV on average (10% of the gap), while HISS's and r²SCAN's failed it. HSE06's differences within a host missed by 0.14 eV, nearly their own mean size, its only three in oxides were about 0.4 eV too shallow, and no gate oxide or silicon nitride was checked."], "members": [{"member": "(+3/+2)", "note": "Its own record has further notes. It's outside the gap in r²SCAN.", "HSE06": 0.56, "DD-r²SCAN": 0.88, "HISS": 0.87, "r²SCAN": 0.0}, {"member": "(+2/+1)", "note": "Its own record has further notes.", "HSE06": 1.54, "DD-r²SCAN": 1.88, "HISS": 1.96, "r²SCAN": 0.93}, {"member": "(+1/0)", "note": "Its own record has further notes.", "HSE06": 3.12, "DD-r²SCAN": 3.82, "HISS": 3.85, "r²SCAN": 2.46}, {"member": "(0/-1)", "note": "Its own record has further notes.", "HSE06": 3.29, "DD-r²SCAN": 4.01, "HISS": 4.13, "r²SCAN": 2.55}, {"member": "(-1/-2)", "note": "-2 is never the stable charge.", "HSE06": 4.95, "DD-r²SCAN": 5.62, "HISS": 5.73, "r²SCAN": 4.17}], "agreement": {"margin": 0.03, "all methods": {"on_each_member's_sign": {"agree": 4, "disagree": 0}, "on_each_pair's_order": {"agree": 10, "disagree": 0}}, "DD-r²SCAN against HSE06": {"on_each_member's_sign": {"agree": 5, "disagree": 0}, "on_each_pair's_order": {"agree": 10, "disagree": 0}, "mean_difference": 0.55, "mean_absolute_difference_as_percent_of_the_mean_size": 20.4, "mean_absolute_difference_in_changes_between_members_as_percent_of_their_mean_size": 11.0}, "HISS against HSE06": {"on_each_member's_sign": {"agree": 5, "disagree": 0}, "on_each_pair's_order": {"agree": 10, "disagree": 0}, "mean_difference": 0.616, "mean_absolute_difference_as_percent_of_the_mean_size": 22.9, "mean_absolute_difference_in_changes_between_members_as_percent_of_their_mean_size": 13.5}, "r²SCAN against HSE06": {"on_each_member's_sign": {"agree": 4, "disagree": 0}, "on_each_pair's_order": {"agree": 10, "disagree": 0}, "mean_difference": -0.67, "mean_absolute_difference_as_percent_of_the_mean_size": 24.9, "mean_absolute_difference_in_changes_between_members_as_percent_of_their_mean_size": 5.4}}}, {"quantity": "the mean of the two charges' relaxation energies, in eV", "methods_and_checks": ["DFT, in supercells of 120 to 224 sites, with the screened hybrid HSE06, r²SCAN with 1/ε∞ of exact exchange (DD-r²SCAN), the middle-range hybrid HISS and plain r²SCAN. Each has its own band edges and its own curves, along the line between the two charges' minima. A small v is a vacancy. These missed their lab check: 20 in HSE06, mostly in GaN, were too large by 0.17 eV on average (53% of their mean), as an offset and not a factor, though changes within a host were good to 28%."], "members": [{"member": "(+3/+2)", "note": "Its own record has further notes.", "HSE06": 1.16, "DD-r²SCAN": 1.19, "HISS": 1.25, "r²SCAN": 1.04}, {"member": "(+2/+1)", "note": "Its own record has further notes.", "HSE06": 1.12, "DD-r²SCAN": 1.16, "HISS": 1.2, "r²SCAN": 1.04}, {"member": "(+1/0)", "note": "Its own record has further notes.", "HSE06": 1.34, "HISS": 1.39, "r²SCAN": 1.33}, {"member": "(0/-1)", "note": "Its own record has further notes.", "HSE06": 1.46, "DD-r²SCAN": 1.54, "HISS": 1.53, "r²SCAN": 1.41}, {"member": "(-1/-2)", "note": "-2 is never the stable charge. HSE06's, HISS's and r²SCAN's rest on an extended curve.", "HSE06": 1.57, "DD-r²SCAN": 1.61, "HISS": 1.67, "r²SCAN": 1.58}]}, {"quantity": "the classical barrier to capturing an electron, in eV, where the level is in the gap and the curves give one under 2.5", "methods_and_checks": ["DFT, in supercells of 120 to 224 sites, with the screened hybrid HSE06, r²SCAN with 1/ε∞ of exact exchange (DD-r²SCAN), the middle-range hybrid HISS and plain r²SCAN. Each has its own band edges and its own curves, along the line between the two charges' minima. A small v is a vacancy. These missed their lab check: half of 16 in HSE06 were 0.12 to 2.3 eV where the measured activation energy is under 0.09, so a high one doesn't show that the real capture is slow."], "members": [{"member": "(+3/+2)", "note": "Its own record has further notes. HSE06's is over 2.5."}, {"member": "(+2/+1)", "note": "Its own record has further notes. HSE06's is over 2.5."}, {"member": "(+1/0)", "note": "Its own record has further notes. HSE06's is not found, as the level stops moving."}, {"member": "(0/-1)", "note": "Its own record has further notes.", "HSE06": 0.52, "DD-r²SCAN": 1.12, "HISS": 0.47, "r²SCAN": 0.5}, {"member": "(-1/-2)", "note": "-2 is never the stable charge. DD-r²SCAN's rests on an extended curve.", "HSE06": 0.17, "DD-r²SCAN": 0.04, "HISS": 0.15, "r²SCAN": 0.16}], "agreement": {"margin": 0.03, "all methods": {"on_each_member's_sign": {"disagree": 0}, "on_each_pair's_order": {"disagree": 0}}, "DD-r²SCAN against HSE06": {"on_each_member's_sign": {"disagree": 0}, "on_each_pair's_order": {"disagree": 0}, "mean_difference": 0.235, "mean_absolute_difference_as_percent_of_the_mean_size": 105.8, "mean_absolute_difference_in_changes_between_members_as_percent_of_their_mean_size": 208.6}, "HISS against HSE06": {"on_each_member's_sign": {"disagree": 0}, "on_each_pair's_order": {"disagree": 0}, "mean_difference": -0.035, "mean_absolute_difference_as_percent_of_the_mean_size": 10.1, "mean_absolute_difference_in_changes_between_members_as_percent_of_their_mean_size": 8.6}, "r²SCAN against HSE06": {"on_each_member's_sign": {"disagree": 0}, "on_each_pair's_order": {"disagree": 0}, "mean_difference": -0.015, "mean_absolute_difference_as_percent_of_the_mean_size": 4.3, "mean_absolute_difference_in_changes_between_members_as_percent_of_their_mean_size": 2.9}}}, {"quantity": "the classical barrier to capturing a hole, in eV, where the level is in the gap and the curves give one under 2.5", "methods_and_checks": ["DFT, in supercells of 120 to 224 sites, with the screened hybrid HSE06, r²SCAN with 1/ε∞ of exact exchange (DD-r²SCAN), the middle-range hybrid HISS and plain r²SCAN. Each has its own band edges and its own curves, along the line between the two charges' minima. A small v is a vacancy. These missed their lab check: half of 16 in HSE06 were 0.12 to 2.3 eV where the measured activation energy is under 0.09, so a high one doesn't show that the real capture is slow."], "members": [{"member": "(+3/+2)", "note": "Its own record has further notes.", "HSE06": 0.08, "DD-r²SCAN": 0.02, "HISS": 0.03}, {"member": "(+2/+1)", "note": "Its own record has further notes. HSE06's, DD-r²SCAN's, HISS's and r²SCAN's rest on an extended curve.", "HSE06": 0.03, "DD-r²SCAN": 0.1, "r²SCAN": 0.0}, {"member": "(+1/0)", "note": "Its own record has further notes. HSE06's, DD-r²SCAN's, HISS's and r²SCAN's rest on an extended curve."}, {"member": "(0/-1)", "note": "Its own record has further notes. HSE06's, DD-r²SCAN's, HISS's and r²SCAN's rest on an extended curve."}, {"member": "(-1/-2)", "note": "-2 is never the stable charge. HSE06's is over 2.5."}]}]}